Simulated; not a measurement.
{"formula": "BaMgCrF7", "space_group": "P2_1/c", "property": "effective masses", "method": {"name": "r²SCAN+U without spin–orbit coupling or phonons, as the bare bands' conductivity masses, averaged over each edge's carriers at 300 K", "program": "The DFT code and BoltzTraP2 26.3.1"}, "notes": ["A carrier's mass is the harmonic mean over directions.", "The distance to the next band is the least at one k-point, among the states within 0.1 eV of the edge.", "A density-of-states mass is that of one band with both spins which would hold as many carriers.", "The moments are held in their order, which a real crystal may have lost at 300 K. Another order, even of nearly the same energy, can halve or double a heavy mass.", "Values are capped at 50 mₑ. A heavier mass is only rough, and the interpolation's noise can make it far too light.", "These masses can depend strongly on the U, and with the same U two codes differed by a quarter in one of our tests. Real carriers in such a crystal may hop as small polarons, which are left out.", "Coordinates of k are in the reciprocal axes of the conventional cell.", "The remaining notes are on the crystal's structure and ground state.", "In our tests on five chlorides and bromides, the gap in r²SCAN with a U was up to 1.5 eV too narrow. We have tested no fluoride, whose gap may be several eV too narrow.", "r²SCAN+U can choose the wrong magnetic order, or give one to a crystal that really has none."], "caution": "Some of these results are doubtful; see the notes after them.", "structure": {"cell": {"a": 5.516, "b": 9.807, "c": 9.554, "beta": 93.04}, "sites": [["Ba", "4e", 0.2385, 0.1784, 0.0006], ["Mg", "4e", 0.1948, 0.6054, 0.811], ["Cr", "4e", 0.3057, 0.6137, 0.187], ["F", "4e", 0.0267, 0.7123, 0.2495], ["F", "4e", 0.1165, 0.5426, 0.6267], ["F", "4e", 0.1297, 0.047, 0.6312], ["F", "4e", 0.2424, 0.6902, 0.0012], ["F", "4e", 0.3833, 0.5447, 0.3665], ["F", "4e", 0.3906, 0.0503, 0.3736], ["F", "4e", 0.4744, 0.7211, 0.7466]], "relaxed_in": "r²SCAN+U (U = 1 eV on Cr)", "starting_structure": "a calculated one from the Materials Project"}, "values": {"electron_mass_mₑ": 19, "electron_masses_by_direction_mₑ": {"at 2° from a": 12, "along b": 14, "at 2° from the normal to the ab plane": "over 50"}, "electron_density_of_states_mass_mₑ": 10, "effective_density_of_conduction_states_at_300_K_per_cm3": 8.2e+20, "conduction_bottom_at": "zone-boundary point k = (0.5, 0, −0.5)", "distance_to_the_next_conduction_band_of_its_spin_eV": 0.0, "distance_to_the_conduction_bottom_of_the_other_spin_eV": 0.91, "hole_mass_mₑ": "over 50", "hole_masses_by_direction_mₑ": {"at 10° from [101]": 45, "along b": "over 50", "at 20° from [10−1]": "over 50"}, "hole_density_of_states_mass_mₑ": 27, "effective_density_of_valence_states_at_300_K_per_cm3": 3.4e+21, "valence_top_at": "zone-boundary point k = (0.5, 0, 0)", "distance_to_the_next_valence_band_of_its_spin_eV": 0.0, "distance_to_the_valence_top_of_the_other_spin_eV": 1.46}, "ground_state": {"method": "r²SCAN+U", "program": "dft", "energy_above_hull_meV_per_atom": 8, "magnetic_order": "ferromagnetic", "kind_of_order_is_decided_in_this_method": false}, "notes_on_the_results": {"notes": ["The conduction band comes within 0.02 eV of its bottom at the zone-boundary point k = (0.5, 0, 0) too.", "Electrons, whose edge lies at the zone-boundary point k = (0.5, 0, −0.5): 12.2 mₑ at 2° from a, 14.3 along b and 160 at 2° from the normal to the ab plane, with a harmonic mean of 19.0. Their band comes within 0.02 eV of that edge at the zone-boundary point k = (0.5, 0, 0), where the gap counts as direct. Their density-of-states mass, that of one band with both spins which would hold as many carriers as all their valleys do, is 10.2 mₑ. Two bands of one spin meet at the edge, to within 5 meV. The other spin's edge lies about 0.91 eV higher.", "Holes, whose edge lies at the zone-boundary point k = (0.5, 0, 0): 45.0 mₑ at 10° from [101], 87 along b and 140 at 20° from [10−1], with a harmonic mean of 73. Their density-of-states mass, that of one band with both spins which would hold as many carriers as all their valleys do, is 26.6 mₑ. At the edge's own wavevector, the next band of its spin lies 0.03 eV lower. Among the states within 0.1 eV of the edge, that vertical distance falls to zero. The other spin's edge lies about 1.46 eV lower.", "The interpolation failed our checks on a uniform k-mesh of 108 points, so these masses are from one of 300, with any finer points near the band edges.", "A check of the slopes at some points suggests that the interpolation makes the holes about 12% too heavy.", "The remaining notes are on the crystal's structure and ground state.", "The magnetic order is undecided, since the lowest states are too close to rank with confidence.", "The gap depends on the order: in r²SCAN+U and on the same k-points, another state, with opposed spins and no net moment, has a gap that is 0.07 eV wider."], "on_the_method": {"known_error": "We have no test on magnets or on bands as narrow as its electrons' and holes', whose masses depend strongly on the functional and the U, and whose real carriers often hop as small polarons."}}, "run_times": {"this_property": ["r²SCAN+U single point with band energies, 17 runs (40 atoms, 84 k-points, spin-polarised): from 32 s (bands at 2 k-points) to 3.9 min (bands at 236 k-points) on 16 vCPUs, summing to 41 min.", "BoltzTraP2, band interpolation and Boltzmann transport, 2 runs (40 atoms, 20 bands): 5 s (145 irreducible k-points) and 13 s (1,028 irreducible k-points) on 4 vCPUs (AMD EPYC).", "Together these used 11 vCPU-hours."]}}